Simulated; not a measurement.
{"formula": "Ba2YF7", "space_group": "C2/c", "property": "lattice thermal conductivity", "of": {"temperature_K": 300}, "method": {"name": "harmonic phonons by finite displacements in r²SCAN", "program": "Our DFT code for the forces and phonopy 4.13 for the interpolation, with our own scripts for the force constants and sums", "known_error": "In our tests of r²SCAN, 11 of 136 crystals with a measured structure had an imaginary mode, and in 7 crystals whose lowest mode was at 20i to 73i cm⁻¹, VASP's lay within 9 cm⁻¹ of it."}, "notes": ["Wavevectors q are in the reciprocal axes of the conventional cell.", "The remaining notes are on the crystal's structure and ground state.", "The gap of a halide in r²SCAN is typically 25 to 35% too narrow, by our tests."], "caution": "The crystal's structure or ground state is in some doubt; see the notes after the results.", "values": {"conductivity_W_per_m_K": null}, "structure": {"cell": {"a": 13.619, "b": 6.728, "c": 8.099, "beta": 125.43}, "sites": [["Ba", "8f", 0.1785, 0.0061, 0.2579], ["Y", "4e", 0, 0.5134, 0.25], ["F", "4e", 0, 0.8635, 0.25], ["F", "8f", 0.0822, 0.3618, 0.0748], ["F", "8f", 0.126, 0.2586, 0.4549], ["F", "8f", 0.1868, 0.3832, 0.8621]], "relaxed_in": "r²SCAN", "starting_structure": "a calculated one from the Materials Project"}, "ground_state": {"method": "r²SCAN", "program": "our DFT code", "energy_above_hull_meV_per_atom": 39, "magnetic_order": "none"}, "notes_on_the_results": {"notes": ["No conductivity was calculated, since the Boltzmann equation needs every phonon to be real.", "There are imaginary modes at 1 of the 7 wavevectors that were calculated. The lowest calculated mode is 17i cm⁻¹ at q = (0, 2/3, 0). It has 50% of its kinetic energy on F, 39% on Ba and 11% on Y. F moves furthest. So the crystal would probably distort at 0 K, unless zero-point motion prevents it. Heat can make such a structure stable, which harmonic phonons can't show.", "The remaining notes are on the crystal's structure and ground state.", "Another structure of this formula, one from the Materials Project in space group P2_1/c, lies 21 meV per atom below the crystal."]}, "run_times": {"this_property": ["Our DFT code, r²SCAN single point, 34 runs (20 atoms): from 12 s (36 k-points) to 64 s (48 k-points) on 4 vCPUs (Intel Xeon), summing to 25 min.", "Our DFT code, r²SCAN single point, 139 runs: from 11 s to 64 s (both of those: 40 atoms, 24 k-points) on 16 vCPUs, summing to 54 min.", "Our DFT code, r²SCAN DFPT permittivity and Born charges with their ground state (20 atoms, 36 k-points, further k-points of its own for the field's response): 12 s on 16 vCPUs (AMD EPYC).", "phonopy, phonon spectrum and thermal properties from given force constants (20 atoms): 9 s on 4 vCPUs (AMD EPYC).", "phonopy, phonon density of states from given force constants (20 atoms): 5 s on 4 vCPUs (AMD EPYC).", "Together these used 16 vCPU-hours."]}}